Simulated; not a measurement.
{"material": "amorphous SiO₂/largely crystalline HfO₂ with an oxide layer of 50% B and 50% Mg", "family": "dipole layers between amorphous silica and largely crystalline hafnia", "design": {"dopant": "Mg", "codopant": "B", "share": 50}, "added_cations_1e14_per_cm2": {"B": 3.63, "Mg": 3.63}, "method": "Learned potentials made this structure. NEP89 quenched the two films, and PET-MAD relaxed them, and then, with every mass set to 25 u, melted the middle of the stack at 5000 K, held it at 3200 K for 4.5 ps, cooled it to 1400 K in 9 ps and then to 100 K, and relaxed it. r²SCAN at 500 eV (PAW, Γ point, dipole correction) then relaxed it for up to 12 steps, towards 0.12 eV/Å. Atoms tagged 0 stayed where the potentials put them, and those tagged 2 moved as one body. The undoped stacks' and crystalline oxides' values were calculated beforehand in the DFT code, with the same PAW files. A threshold shift is the vacuum step of a blank, which is the same stack with a layer of HfO₂, less this stack's.", "check_against_measurements": "This method missed its check: for six elements, differences between mean shifts were 0.32 V off, where 0.25 was allowed and predicting no change gives 0.44. That supports a large change's direction, and not its size. The other quantities are unchecked.", "limits": "There is no silicon channel, gate metal or fixed charge, and the layer was put at the interface by hand. The potentials have no explicit long-range electrostatics. PET-MAD's energies favour large dipoles more than r²SCAN's do, so it probably exaggerates differences between layers. The slab's free faces can set its gap. The melt's height is fixed by an assumed volume for each oxide, which the added thickness mostly repeats.", "note": "This is one small glass. Its step scatters from glass to glass by 0.6 to 1.2 V, depending on the layer, so only the mean of many is a prediction. A state's shares are as the DFT code divides it among the atoms, and another division would give other shares.", "zero_of_the_shifts": "The blank only adds HfO₂ to HfO₂, which should shift nothing, yet its vacuum step lies 0.26 ± 0.05 V from that of the stack with no layer, for an unknown cause. So the zero of these shifts is unsure by about that much, and those from the blank were mostly more negative than the measured ones. This layer's mean shift is negative from the blank and positive from the stack with no layer, so the calculation doesn't show which way it moves a threshold.", "threshold_shift_of_all_cells_V": {"mean": -0.23, "standard_error": 0.079, "cells": 127, "mean_from_the_stack_with_no_layer": 0.039}, "r2SCAN": {"vacuum_step_hafnia_less_silica_eV": 0.378, "slab_gap_eV": 3.457, "highest_filled_state_shares": {"O": 0.95, "Si": 0.0, "Hf": 0.04, "Mg": 0.0, "B": 0.0}, "lowest_empty_state_shares": {"O": 0.53, "Si": 0.05, "Hf": 0.39, "Mg": 0.02, "B": 0.0}, "threshold_shift_V": -1.792, "largest_force_left_eV_per_angstrom": 0.078, "dopants": {"B": {"effective_coordination_number": 3.14, "oxygen_bond_angstrom": 1.396, "share_of_its_oxygens_on_Si": 0.17, "share_of_its_oxygens_on_Hf": 0.75}, "Mg": {"effective_coordination_number": 4.0, "oxygen_bond_angstrom": 2.02, "share_of_its_oxygens_on_Si": 0.19, "share_of_its_oxygens_on_Hf": 0.69}}, "Si_O_Si_bridges": 45, "oxygens_on_one_Si": 6, "O_O_bonds": 0}, "structure_from_the_learned_potentials": {"cell_angstrom": [10.5, 10.5, 28.0], "elements": "O O O O O Si Si O Si Si Si O Si Si O O O Si O Si Si O O Si Si Si O O O O O Si O O O O O O O O Si O O O Si O O O O O O O O Si O O O Si Si O Si Si Si O Si O Si O O O O O Hf O O O Hf O Hf O O O O O O O Hf O O O Hf Hf O O O O Hf O O O O O O Hf Hf O Hf O Hf O O Hf O O Hf Hf O O Hf O Hf O Hf O Hf O Hf O O Hf O Hf O O Hf O O O O O O O Hf Hf Mg O B O O O O O Mg O B B O Mg B Mg O O", "tags": "101011000000111100101101001100010011001110100001010111001011010010110110211222221212112212212221212111111112222111222112211211122212121221211211111111111111111111", "positions_angstrom": [[9.924, 7.546, 10.486], [6.463, 9.793, 5.117], [8.358, 6.293, 11.995], [7.145, 3.904, 5.498], [6.351, 4.719, 12.349], [9.401, 0.805, 8.91], [5.062, 9.721, 5.955], [4.737, 3.018, 6.041], [2.286, 0.317, 6.035], [1.471, 7.931, 7.304], [6.609, 5.971, 8.39], [3.157, 4.156, 7.771], [2.025, 5.218, 11.86], [9.689, 6.062, 11.092], [1.312, 8.103, 8.863], [9.953, 7.242, 17.294], [5.326, 6.929, 8.016], [5.747, 4.28, 6.233], [2.92, 6.105, 12.816], [3.699, 2.698, 7.231], [0.452, 8.706, 10.059], [4.287, 2.247, 11.307], [3.79, 0.089, 5.399], [6.069, 3.808, 13.641], [8.681, 3.822, 6.066], [6.807, 9.943, 8.384], [10.141, 10.077, 9.713], [4.312, 9.134, 11.691], [4.597, 8.189, 5.845], [6.177, 4.528, 7.784], [0.676, 4.201, 8.41], [3.675, 1.758, 9.832], [8.748, 3.639, 7.686], [8.982, 10.395, 5.178], [0.443, 5.617, 11.996], [6.771, 5.808, 9.959], [1.889, 9.407, 6.746], [8.011, 6.479, 7.669], [9.732, 2.237, 9.618], [7.763, 0.653, 8.927], [2.145, 4.12, 9.052], [4.516, 2.015, 8.45], [6.597, 4.331, 15.096], [9.978, 0.842, 7.394], [9.97, 1.032, 5.778], [5.452, 10.163, 7.494], [8.366, 7.775, 5.355], [2.314, 2.626, 9.688], [2.732, 6.909, 7.051], [1.662, 8.88, 11.141], [0.962, 0.732, 5.17], [2.968, 1.708, 13.875], [3.39, 0.151, 9.825], [2.934, 9.87, 11.172], [9.45, 2.54, 5.419], [2.49, 1.681, 6.908], [5.821, 7.238, 11.838], [7.912, 9.303, 5.696], [5.937, 8.85, 11.388], [6.366, 9.182, 9.842], [9.066, 6.73, 6.41], [6.838, 5.991, 11.542], [4.341, 6.862, 6.706], [4.889, 5.607, 5.801], [3.509, 2.793, 12.649], [9.337, 5.275, 5.728], [9.728, 3.728, 8.959], [6.855, 9.372, 12.606], [0.046, 7.358, 6.74], [2.379, 5.216, 10.234], [9.34, 4.868, 10.046], [7.828, 9.237, 7.33], [9.608, 9.501, 21.343], [9.046, 4.499, 17.0], [3.506, 8.566, 16.829], [0.22, 0.751, 21.064], [6.939, 7.751, 22.434], [5.788, 2.501, 22.873], [4.348, 2.499, 21.354], [2.98, 9.492, 22.816], [6.133, 8.545, 15.853], [0.536, 6.001, 22.879], [9.313, 2.571, 19.227], [5.788, 6.004, 22.873], [2.737, 5.984, 17.511], [4.405, 2.702, 19.156], [6.94, 4.252, 22.439], [2.978, 5.996, 22.827], [9.162, 9.424, 19.305], [0.221, 4.249, 21.067], [9.605, 2.501, 21.346], [3.211, 7.671, 18.728], [2.943, 0.749, 20.868], [5.468, 4.249, 21.057], [2.979, 2.492, 22.832], [1.791, 9.127, 18.337], [9.606, 6.001, 21.342], [7.605, 7.041, 17.757], [0.536, 2.498, 22.883], [6.674, 2.334, 13.609], [7.457, 2.289, 17.558], [1.488, 9.626, 15.958], [9.143, 5.874, 19.134], [3.271, 1.892, 15.994], [10.451, 3.513, 16.067], [7.894, 0.19, 15.218], [2.756, 5.744, 15.577], [5.47, 7.747, 21.048], [4.351, 5.997, 21.353], [2.946, 7.737, 20.868], [8.227, 2.505, 22.811], [8.437, 0.763, 18.692], [3.21, 0.331, 17.243], [4.44, 6.139, 19.305], [1.688, 7.746, 22.453], [1.686, 4.246, 22.459], [8.196, 4.251, 20.854], [5.284, 1.172, 16.012], [6.482, 6.23, 16.083], [8.196, 0.755, 20.854], [6.937, 0.752, 22.437], [2.969, 9.066, 14.104], [10.077, 0.308, 15.324], [8.227, 9.502, 22.804], [4.304, 4.379, 18.32], [9.805, 0.297, 17.277], [5.168, 9.868, 17.155], [2.943, 4.239, 20.875], [0.537, 9.499, 22.88], [4.353, 9.497, 21.345], [9.597, 8.915, 14.703], [1.688, 0.747, 22.455], [4.63, 9.064, 19.036], [0.224, 7.752, 21.059], [8.046, 4.065, 18.639], [5.788, 9.501, 22.867], [8.228, 6.005, 22.806], [1.611, 7.395, 15.148], [8.198, 7.749, 20.852], [0.879, 4.953, 15.171], [4.646, 6.386, 15.125], [5.466, 0.751, 21.052], [7.164, 2.021, 15.549], [7.586, 8.851, 14.449], [10.102, 7.017, 15.336], [0.764, 0.666, 13.759], [1.955, 0.856, 13.282], [6.199, 4.778, 17.717], [6.841, 10.105, 18.217], [9.25, 2.294, 15.11], [7.959, 6.857, 14.904], [2.364, 0.605, 12.021], [4.013, 7.583, 13.318], [4.437, 3.67, 13.631], [2.445, 9.591, 17.141], [2.08, 8.692, 15.011], [2.187, 3.638, 12.305], [7.274, 8.395, 19.209], [8.95, 6.692, 18.031], [10.441, 9.018, 17.948], [3.553, 3.799, 16.431], [1.283, 2.044, 16.222]]}, "structure_after_r2SCAN": {"cell_angstrom": [10.5, 10.5, 28.0], "elements": "O O O O O Si Si O Si Si Si O Si Si O O O Si O Si Si O O Si Si Si O O O O O Si O O O O O O O O Si O O O Si O O O O O O O O Si O O O Si Si O Si Si Si O Si O Si O O O O O Hf O O O Hf O Hf O O O O O O O Hf O O O Hf Hf O O O O Hf O O O O O O Hf Hf O Hf O Hf O O Hf O O Hf Hf O O Hf O Hf O Hf O Hf O Hf O O Hf O Hf O O Hf O O O O O O O Hf Hf Mg O B O O O O O Mg O B B O Mg B Mg O O", "tags": "101011000000111100101101001100010011001110100001010111001011010010110110211222221212112212212221212111111112222111222112211211122212121221211211111111111111111111", "positions_angstrom": [[9.86, 7.56, 10.437], [6.463, 9.793, 5.117], [8.346, 6.279, 11.995], [7.145, 3.904, 5.498], [6.217, 4.781, 12.222], [9.392, 0.815, 8.91], [5.062, 9.721, 5.955], [4.737, 3.018, 6.041], [2.286, 0.317, 6.035], [1.471, 7.931, 7.304], [6.609, 5.971, 8.39], [3.157, 4.156, 7.771], [2.006, 5.256, 11.816], [9.657, 6.077, 11.062], [1.295, 8.107, 8.858], [9.808, 7.431, 17.106], [5.326, 6.929, 8.016], [5.747, 4.28, 6.233], [2.889, 6.15, 12.776], [3.699, 2.698, 7.231], [0.418, 8.708, 10.046], [4.252, 2.258, 11.273], [3.79, 0.089, 5.399], [5.962, 3.885, 13.523], [8.681, 3.822, 6.066], [6.807, 9.943, 8.384], [10.12, 10.08, 9.695], [4.272, 9.164, 11.639], [4.597, 8.189, 5.845], [6.177, 4.528, 7.784], [0.676, 4.201, 8.41], [3.645, 1.745, 9.814], [8.748, 3.639, 7.686], [8.982, 10.395, 5.178], [0.435, 5.67, 11.933], [6.794, 5.89, 9.945], [1.889, 9.407, 6.746], [8.011, 6.479, 7.669], [9.731, 2.241, 9.616], [7.755, 0.666, 8.908], [2.145, 4.124, 9.046], [4.516, 2.015, 8.45], [6.508, 4.445, 14.944], [9.978, 0.842, 7.394], [9.97, 1.032, 5.778], [5.452, 10.163, 7.494], [8.366, 7.775, 5.355], [2.292, 2.621, 9.652], [2.732, 6.909, 7.051], [1.617, 8.88, 11.132], [0.962, 0.732, 5.17], [2.881, 1.743, 13.789], [3.345, 0.143, 9.784], [2.877, 9.886, 11.152], [9.45, 2.54, 5.419], [2.49, 1.681, 6.908], [5.836, 7.325, 11.826], [7.912, 9.303, 5.696], [5.895, 8.919, 11.343], [6.348, 9.177, 9.795], [9.066, 6.73, 6.41], [6.819, 6.06, 11.528], [4.341, 6.862, 6.706], [4.889, 5.607, 5.801], [3.443, 2.819, 12.59], [9.337, 5.275, 5.728], [9.728, 3.729, 8.96], [6.807, 9.531, 12.5], [0.046, 7.358, 6.74], [2.396, 5.243, 10.196], [9.316, 4.875, 10.024], [7.828, 9.237, 7.33], [9.455, 9.685, 21.127], [8.89, 4.694, 16.791], [3.356, 8.699, 16.621], [0.068, 0.936, 20.848], [6.787, 7.935, 22.218], [5.635, 2.685, 22.657], [4.196, 2.684, 21.138], [2.827, 9.677, 22.6], [5.988, 8.667, 15.668], [0.383, 6.186, 22.663], [9.186, 2.759, 19.002], [5.636, 6.189, 22.657], [2.551, 6.134, 17.342], [4.233, 2.846, 18.918], [6.788, 4.436, 22.223], [2.826, 6.18, 22.611], [8.992, 9.594, 19.093], [0.069, 4.434, 20.851], [9.453, 2.686, 21.13], [3.065, 7.826, 18.53], [2.79, 0.934, 20.652], [5.316, 4.434, 20.841], [2.827, 2.676, 22.616], [1.647, 9.278, 18.145], [9.454, 6.186, 21.126], [7.467, 7.216, 17.574], [0.384, 2.683, 22.667], [6.559, 2.414, 13.462], [7.309, 2.472, 17.388], [1.36, 9.768, 15.763], [9.018, 6.047, 18.932], [3.148, 2.049, 15.897], [10.306, 3.653, 15.926], [7.792, 0.321, 15.105], [2.616, 5.853, 15.42], [5.317, 7.932, 20.832], [4.198, 6.182, 21.137], [2.793, 7.922, 20.652], [8.074, 2.689, 22.595], [8.3, 0.938, 18.503], [3.073, 0.458, 17.078], [4.313, 6.329, 19.093], [1.536, 7.931, 22.237], [1.534, 4.43, 22.243], [8.043, 4.435, 20.638], [5.153, 1.318, 15.842], [6.374, 6.35, 15.935], [8.043, 0.94, 20.638], [6.784, 0.936, 22.221], [2.83, 9.189, 13.908], [9.969, 0.464, 15.168], [8.075, 9.686, 22.588], [4.146, 4.55, 18.155], [9.709, 0.481, 17.112], [5.023, 10.013, 16.958], [2.791, 4.423, 20.659], [0.385, 9.683, 22.664], [4.2, 9.682, 21.129], [9.497, 9.056, 14.54], [1.536, 0.932, 22.239], [4.515, 9.203, 18.817], [0.071, 7.936, 20.843], [7.905, 4.248, 18.456], [5.636, 9.685, 22.651], [8.075, 6.189, 22.59], [1.483, 7.521, 14.959], [8.046, 7.933, 20.636], [0.751, 5.055, 14.995], [4.526, 6.503, 15.002], [5.314, 0.936, 20.836], [7.043, 2.142, 15.409], [7.494, 8.988, 14.342], [9.979, 7.159, 15.161], [0.625, 0.83, 13.576], [1.848, 0.937, 13.169], [6.054, 4.937, 17.548], [6.702, 10.297, 17.987], [9.127, 2.445, 14.947], [7.847, 6.99, 14.752], [2.285, 0.66, 11.917], [3.951, 7.666, 13.307], [4.334, 3.738, 13.559], [2.305, 9.726, 16.95], [1.946, 8.819, 14.83], [2.126, 3.671, 12.229], [7.089, 8.581, 19.016], [8.814, 6.87, 17.841], [10.302, 9.19, 17.779], [3.421, 3.972, 16.267], [1.158, 2.19, 16.054]]}, "run_times": ["melt and quench of 2 cells with the learned potential PET-MAD, 64 runs (162 atoms): 2,674 to 4,575 s each on 4 vCPUs (AMD EPYC, Intel Xeon).", "r²SCAN relaxation, 128 runs (162 atoms): 99 to 1,332 s each on 16 vCPUs (AMD EPYC, Intel Xeon).", "HSE06 single point, 4 runs (162 atoms): 365 to 832 s each on 16 vCPUs (AMD EPYC, Intel Xeon)."]}